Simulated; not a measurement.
{"formula": "MgTaMn4", "space_group": "F-43m", "property": "electric field gradients and quadrupole couplings", "method": {"name": "r²SCAN", "program": "dft", "known_error": "In our tests on 74 crystals, none a known magnet or with a U, 83 quadrupole couplings lay typically 10% from the measured ones, but small ones can be far off, and in four salts with nearly degenerate d orbitals Fe's Mössbauer splittings were mostly 1.6 to 3 times too large."}, "notes": ["The gradients are for atoms at rest. Vzz is the tensor's principal value of largest size. A coupling is the size of eQVzz/h, for the isotope's tabulated quadrupole moment Q (Stone, IAEA, INDC(NDS)-0833, 2021).", "Spin–orbit coupling is left out, which can move the gradients at and beside Ta. In our tests it moved some heavy elements' by next to nothing, and Bi's in Bi₂Se₃ by over half.", "The gradients are those of the magnetic state, whose order, uneven filling of the orbitals or slight distortion can give a site a gradient or an asymmetry that the structure's symmetry forbids. Where it makes a site's atoms differ, the largest is given. An NQR line leaves out the hyperfine field of that order, which would split it.", "The remaining notes are on the crystal's structure and ground state.", "r²SCAN can give a metal moments that are too large, or that the real one lacks, and can choose the wrong order."], "caution": "Some of these results are doubtful; see the notes after them.", "values": {"sites": {"Mg": {"Vzz_1e21_V_per_m2": -0.08, "asymmetry": 0.0, "isotope": "25Mg", "quadrupole_coupling_size_MHz": 0.371, "highest_NQR_line_MHz": 0.111}, "Ta": {"Vzz_1e21_V_per_m2": -6.1, "asymmetry": 0.0, "isotope": "181Ta", "quadrupole_coupling_size_MHz": 467, "highest_NQR_line_MHz": 100}, "Mn": {"Vzz_1e21_V_per_m2": -3.33, "asymmetry": 0.59, "Vzz_axis": "towards a neighbouring Mn", "isotope": "55Mn", "quadrupole_coupling_size_MHz": 26.6, "highest_NQR_line_MHz": 7.52}}}, "structure": {"cell": {"a": 6.985}, "sites": [["Mg", "4a", 0, 0, 0], ["Ta", "4c", 0.25, 0.25, 0.25], ["Mn", "16e", 0.6257, 0.6257, 0.6257]], "relaxed_in": "r²SCAN", "starting_structure": "a calculated one from the Alexandria database"}, "ground_state": {"method": "r²SCAN", "program": "dft", "energy_above_hull_meV_per_atom": 136, "magnetic_order": "antiferromagnetic"}, "notes_on_the_results": {"notes": ["By Löwdin's projections, Mn's d orbitals hold 5.88 electrons, and dxy + dx²−y² − (dxz + dyz)/2 − dz² is −0.11, with z along the axis of Vzz. These counts move charge from anions to cations, so they compare only between sites with like neighbours, and to about 0.03 electron. A positive imbalance makes Vzz more positive, but uneven p orbitals, which aren't counted, often outweigh it.", "At Mg and Ta, a coarser mesh of k-points may change the gradient by up to a quarter, or by 0.04 × 10²¹ V/m² where it is small.", "The remaining notes are on the crystal's structure and ground state.", "In its magnetic order, a distortion strains the crystal by up to 0.6% and shifts atoms by up to 0.03 Å, which is averaged out in the structure that is given."]}, "run_times": {"this_property": ["r²SCAN single point with electric field gradients, 2 runs (12 atoms, spin-polarised): 33 s (1,134 k-points) and 42 s (490 k-points) on 16 vCPUs.", "r²SCAN single point (12 atoms, 490 k-points, spin-polarised): 43 s on 16 vCPUs (Intel Xeon).", "Together these used 31 vCPU-minutes."]}}